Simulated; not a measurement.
{"formula": "MgZnO2", "space_group": "Pmc2_1", "property": "a dopant's or impurity's charge states, levels and formation energy", "of": {"defect": "interstitial W"}, "series": ["Guests between the atoms in MgZnO2 (Pmc2_1)", "W between the atoms in different crystals"], "results": {"r²SCAN": {"method": {"name": "r²SCAN supercell at one k-point, searched from several starting structures in PBEsol, corrected for its size, and set against HSE06's band edges", "program": "VASP 6.6.1 for the supercells and the alignment of the band edges, and our DFT code for the host's permittivities, gap in HSE06 and competing phases, with our own scripts for the search, the relaxations and the size correction", "known_error": "As it's run here, against 10 measured levels of interstitials (all in Si or Ge), this method was 0.08 eV off on average, or 7% of the gap (18% at worst), where guessing mid-gap is 27% off. Any that it didn't find in the gap (2) count as at its edge. That passed our mark. As it's run here, against 33 measured levels of 4d and 5d metals on a site (21 in Si or Ge), this method was 0.18 eV off on average, or 14% of the gap (35% at worst), and mostly too high, where guessing mid-gap is 26% off. Any that it didn't find in the gap (5) count as at its edge. That passed our mark. The tests of the method as it's run here weren't blind: the calculation, and our rules for which values count, were refined after results on those cases had been seen, though nothing was fitted to them. Formation energies were checked only for 8 interstitial 3d metals in Si, and were 0.43 eV (16%) from measured ones on average, and mostly too low.", "formation_energies": "They are VASP's, and aren't shifted to our DFT code's, since no repeat in that code gave one. Only one of the host's elements is set by our DFT code's formation energy of the host. VASP's PAW files here are lighter, and on 247 binary compounds such files' formation energies differed from our DFT code's by 2% on average, but by up to 0.6 eV an ion in oxides."}, "values": {"stable_charges": null, "transition_levels": null, "formation_energy_with_fermi_level_at_valence_band_top_eV": null, "formation_energy_with_fermi_level_in_mid_gap_eV": null}}, "HSE06": {"method": {"name": "HSE06 supercell at one k-point, with the atoms relaxed from where r²SCAN left them after a search in PBEsol, and corrected for its size", "program": "Our DFT code, after the semilocal runs in VASP 6.6.1, with our own scripts for the search, the relaxations and the size correction", "known_error": "As it's run here, against 9 measured levels of interstitials (all in Si or Ge), this method was 0.13 eV off on average, or 12% of the gap (28% at worst), where guessing mid-gap is 26% off. Any that it didn't find in the gap (2) count as at its edge. That missed our pass mark, since it lacked over a fifth of the levels. It gave no value for 1 more. As it's run here, against 33 measured levels of 4d and 5d metals on a site (21 in Si or Ge), this method was 0.12 eV off on average, or 10% of the gap (32% at worst), and mostly too high, where guessing mid-gap is 26% off. Any that it didn't find in the gap (6) count as at its edge. That passed our mark. The tests of the method as it's run here weren't blind: the calculation, and our rules for which values count, were refined after results on those cases had been seen, though nothing was fitted to them."}, "values": {"stable_charges": null, "transition_levels": null}}, "DD-RSH-CAM": {"method": {"name": "DD-RSH-CAM supercell at one k-point, with the atoms relaxed from where r²SCAN left them after a search in PBEsol, and corrected for its size", "program": "Our DFT code, after the semilocal runs in VASP 6.6.1, with our own scripts for the search, the relaxations and the size correction", "known_error": "As it's run here, against 9 measured levels of interstitials (all in Si or Ge), this method was 0.23 eV off on average, or 20% of the gap (54% at worst), and mostly too high, where guessing mid-gap is 26% off. Any that it didn't find in the gap (2) count as at its edge. That missed our pass mark, since it lacked over a fifth of the levels. It gave no value for 1 more. As it's run here, against 31 measured levels of 4d and 5d metals on a site (21 in Si or Ge), this method was 0.17 eV off on average, or 13% of the gap (32% at worst), and mostly too high, where guessing mid-gap is 25% off. Any that it didn't find in the gap (6) count as at its edge. That passed our mark. It gave no value for 2 more. The tests of the method as it's run here weren't blind: the calculation, and our rules for which values count, were refined after results on those cases had been seen, though nothing was fitted to them."}, "values": {"stable_charges": null, "transition_levels": null}}}, "explaining_quantities": {"about": "These are for the first supercell, and the charges that came out stable, except those whose energy is only an estimate. Each functional relaxes from the last one's structure, and stops once it's predicted to gain under 8 meV more (16 in r²SCAN, after its first step), so distances may be a few hundredths of an Å off its own minimum, or still the last one's. One k-point can split bonds that should be equal, by as much as 6% for a soft centre in a narrow gap, and so a splitting of that size doesn't show a real distortion. A guest's move off its site may be false too. Orbitals are Kohn–Sham ones at the supercell's one k-point, which misses the band edges, and count from that functional's own valence-band top with no correction for the cell's charge, so they aren't transition levels. The nearest atoms needn't all be bonded.", "host_band_edges_on_r²SCAN's_structure_with_the_mean_potentials_aligned": {"r²SCAN": {"valence_band_top_eV": 0.0, "conduction_band_bottom_eV": 2.66}, "HSE06": {"valence_band_top_eV": -0.92, "conduction_band_bottom_eV": 2.95}}, "r²SCAN": {"moments_and_shares": "within VASP's atomic spheres", "by_charge": {"+6": {"is_settled": false, "nearest_atoms_Å": {"O": [1.93, 1.98, 2.0, 2.0]}, "largest_move_of_a_host_atom_Å": 0.99, "the_cell's_moment_μB": 0, "highest_filled_orbital": {"eV": -0.34, "percent_on_the_guest": 0}, "lowest_empty_orbital": {"eV": 2.03, "percent_on_the_guest": 73}}, "+5": {"is_settled": false, "nearest_atoms_Å": {"O": [1.99, 2.03, 2.04, 2.07, 2.1]}, "largest_move_of_a_host_atom_Å": 1.0, "the_cell's_moment_μB": 1, "moment_on_the_guest_μB": 0.83, "highest_filled_orbital": {"eV": 1.46, "percent_on_the_guest": 72}, "lowest_empty_orbital": {"eV": 2.33, "percent_on_the_guest": 75}}, "+4": {"is_settled": false, "nearest_atoms_Å": {"O": [1.86, 1.86, 1.91, 1.92]}, "largest_move_of_a_host_atom_Å": 0.83, "the_cell's_moment_μB": 0, "highest_filled_orbital": {"eV": 0.67, "percent_on_the_guest": 45}, "lowest_empty_orbital": {"eV": 2.9, "percent_on_the_guest": 70}}, "+3": {"is_settled": false, "nearest_atoms_Å": {"O": [1.87, 1.87, 2.02, 2.07]}, "largest_move_of_a_host_atom_Å": 0.78, "the_cell's_moment_μB": 1, "moment_on_the_guest_μB": 0.77, "highest_filled_orbital": {"eV": 2.04, "percent_on_the_guest": 73}, "lowest_empty_orbital": {"eV": 3.37, "percent_on_the_guest": 69}}, "+2": {"is_settled": false, "nearest_atoms_Å": {"O": [2.08, 2.08, 2.08, 2.3, 2.32, 2.32], "Zn": [2.36]}, "largest_move_of_a_host_atom_Å": 0.8, "the_cell's_moment_μB": 2, "moment_on_the_guest_μB": 1.69, "highest_filled_orbital": {"eV": 2.2, "percent_on_the_guest": 75}, "lowest_empty_orbital": {"eV": 3.35, "percent_on_the_guest": 13}}, "+1": {"is_settled": false, "nearest_atoms_Å": {"O": [1.78, 2.13, 2.14], "Zn": [2.44]}, "largest_move_of_a_host_atom_Å": 0.9, "the_cell's_moment_μB": 1, "moment_on_the_guest_μB": 0.8, "highest_filled_orbital": {"eV": 2.1, "percent_on_the_guest": 70}, "lowest_empty_orbital": {"eV": 3.47, "percent_on_the_guest": 69}}}}, "HSE06": {"moments_and_shares": "Hirshfeld's and Voronoi's, in our DFT code", "by_charge": {"+6": {"is_settled": false, "nearest_atoms_Å": {"O": [1.88, 1.88, 1.97, 1.99, 1.99]}, "largest_move_of_a_host_atom_Å": 1.01, "the_cell's_moment_μB": 0, "highest_filled_orbital": {"eV": -0.33, "percent_on_the_guest": 0}, "lowest_empty_orbital": {"eV": 3.62, "percent_on_the_guest": 56}}, "+5": {"is_settled": false, "nearest_atoms_Å": {"O": [1.88, 1.97, 2.01, 2.02, 2.05, 2.08]}, "largest_move_of_a_host_atom_Å": 1.01, "the_cell's_moment_μB": 1, "highest_filled_orbital": {"eV": 1.81, "percent_on_the_guest": 57}, "lowest_empty_orbital": {"eV": 3.97, "percent_on_the_guest": 56}}, "+4": {"is_settled": false, "nearest_atoms_Å": {"O": [1.84, 1.84, 1.87, 1.88]}, "largest_move_of_a_host_atom_Å": 0.82, "the_cell's_moment_μB": 0, "highest_filled_orbital": {"eV": 1.17, "percent_on_the_guest": 37}, "lowest_empty_orbital": {"eV": 4.47, "percent_on_the_guest": 28}}, "+3": {"is_settled": false, "nearest_atoms_Å": {"O": [1.85, 1.86, 2.0, 2.05]}, "largest_move_of_a_host_atom_Å": 0.77, "the_cell's_moment_μB": 1, "moment_on_the_guest_μB": 0.73, "highest_filled_orbital": {"eV": 2.5, "percent_on_the_guest": 58}, "lowest_empty_orbital": {"eV": 4.62, "percent_on_the_guest": 4}}, "+2": {"is_settled": false, "nearest_atoms_Å": {"O": [2.08, 2.09, 2.09, 2.31, 2.32, 2.32], "Zn": [2.38]}, "largest_move_of_a_host_atom_Å": 0.81, "the_cell's_moment_μB": 2, "moment_on_the_guest_μB": 1.58, "highest_filled_orbital": {"eV": 2.47, "percent_on_the_guest": 62}, "lowest_empty_orbital": {"eV": 4.55, "percent_on_the_guest": 6}}, "+1": {"is_settled": false, "nearest_atoms_Å": {"O": [1.77, 2.11, 2.12], "Zn": [2.43]}, "largest_move_of_a_host_atom_Å": 0.89, "the_cell's_moment_μB": 1, "moment_on_the_guest_μB": 0.76, "highest_filled_orbital": {"eV": 2.55, "percent_on_the_guest": 54}, "lowest_empty_orbital": {"eV": 4.76, "percent_on_the_guest": 8}}}}, "DD-RSH-CAM": {"moments_and_shares": "Hirshfeld's and Voronoi's, in our DFT code", "by_charge": {"+6": {"is_settled": false, "nearest_atoms_Å": {"O": [1.87, 1.87, 1.89, 1.94, 1.97, 1.97]}, "largest_move_of_a_host_atom_Å": 1.01, "the_cell's_moment_μB": 0, "highest_filled_orbital": {"eV": -0.38, "percent_on_the_guest": 0}, "lowest_empty_orbital": {"eV": 5.66, "percent_on_the_guest": 56}}, "+5": {"is_settled": false, "nearest_atoms_Å": {"O": [1.88, 1.96, 2.01, 2.01, 2.04, 2.06]}, "largest_move_of_a_host_atom_Å": 1.01, "the_cell's_moment_μB": 1, "moment_on_the_guest_μB": 0.77, "highest_filled_orbital": {"eV": 1.86, "percent_on_the_guest": 57}, "lowest_empty_orbital": {"eV": 5.97, "percent_on_the_guest": 51}}, "+4": {"is_settled": false, "nearest_atoms_Å": {"O": [1.83, 1.83, 1.86, 1.87]}, "largest_move_of_a_host_atom_Å": 0.85, "the_cell's_moment_μB": 0, "highest_filled_orbital": {"eV": 1.67, "percent_on_the_guest": 41}, "lowest_empty_orbital": {"eV": 6.39, "percent_on_the_guest": 7}}, "+3": {"is_settled": false, "nearest_atoms_Å": {"O": [1.84, 1.85, 1.99, 2.03]}, "largest_move_of_a_host_atom_Å": 0.77, "the_cell's_moment_μB": 1, "moment_on_the_guest_μB": 0.75, "highest_filled_orbital": {"eV": 2.87, "percent_on_the_guest": 59}, "lowest_empty_orbital": {"eV": 6.49, "percent_on_the_guest": 4}}, "+2": {"is_settled": false, "nearest_atoms_Å": {"O": [2.08, 2.11, 2.11, 2.27, 2.28], "Zn": [2.4], "Mg": [2.59, 2.59]}, "largest_move_of_a_host_atom_Å": 0.79, "the_cell's_moment_μB": 2, "moment_on_the_guest_μB": 1.69, "highest_filled_orbital": {"eV": 3.07, "percent_on_the_guest": 24}, "lowest_empty_orbital": {"eV": 6.4, "percent_on_the_guest": 6}}, "+1": {"is_settled": false, "nearest_atoms_Å": {"O": [1.76, 2.11, 2.12], "Zn": [2.44]}, "largest_move_of_a_host_atom_Å": 0.86, "the_cell's_moment_μB": 1, "moment_on_the_guest_μB": 0.78, "highest_filled_orbital": {"eV": 3.0, "percent_on_the_guest": 50}, "lowest_empty_orbital": {"eV": 6.65, "percent_on_the_guest": 4}}, "0": {"is_settled": false, "nearest_atoms_Å": {"O": [1.84, 2.21, 2.24], "Zn": [2.43]}, "largest_move_of_a_host_atom_Å": 1.0, "the_cell's_moment_μB": 2, "moment_on_the_guest_μB": 1.65, "highest_filled_orbital": {"eV": 3.84, "percent_on_the_guest": 64}, "lowest_empty_orbital": {"eV": 6.72, "percent_on_the_guest": 4}}}}}, "structure": {"host": {"relaxed_in": "r²SCAN", "relaxed_by": "our DFT code", "cell": {"a": 3.265, "b": 5.614, "c": 5.153}, "sites": [["Mg", "2a", 0, 0.1706, 0], ["Zn", "2b", 0.5, 0.333, 0.5002], ["O", "2a", 0, 0.1638, 0.6163], ["O", "2b", 0.5, 0.3324, 0.1146]], "starting_structure": "an ordered model of a disordered alloy, made by putting other elements into a structure from the Materials Project or the Crystallography Open Database and relaxing it with the learned potential PET-OMat"}, "defect_in_r²SCAN": {"supercell_vectors_Å": [[-6.529, 5.614, 5.153], [-6.529, 5.614, -5.153], [-6.529, -5.614, 5.153]], "the_16_nearest_atoms_from_the_guest_by_charge_Å": {"+6, not settled": [["O", 1.37, -0.74, -1.09], ["O", -1.37, -0.74, -1.09], ["O", 0.0, 1.6, -1.08], ["O", 0.0, -1.57, 1.22], ["O", 1.36, 0.78, 1.25], ["O", -1.36, 0.78, 1.25], ["Mg", -1.8, 1.09, -1.93], ["Mg", 1.8, 1.09, -1.93], ["Mg", -1.72, -1.0, 2.06], ["Mg", 1.72, -1.0, 2.06], ["Zn", 0.0, -2.15, -1.9], ["Zn", 0.0, 2.05, 2.02], ["O", -3.24, 1.82, -0.92], ["O", 3.24, 1.82, -0.92], ["Zn", 3.22, 1.83, 1.04], ["Zn", -3.22, 1.83, 1.04]], "+5, not settled": [["O", -1.37, -0.72, -1.1], ["O", 1.36, 0.78, 1.23], ["O", 1.45, -0.76, -1.2], ["O", 0.02, 1.65, -1.21], ["O", 0.01, -1.62, 1.29], ["O", -1.41, 0.8, 1.33], ["Zn", 0.1, -2.1, -1.89], ["Mg", -1.7, -1.0, 2.04], ["Mg", 1.73, -1.01, 2.02], ["Zn", -0.03, 2.04, 1.98], ["Mg", 1.79, 1.06, -1.94], ["Mg", -1.76, 1.11, -1.95], ["Zn", 0.02, -3.68, 0.97], ["Zn", -3.18, 1.82, 1.03], ["O", -3.23, 1.82, -0.94], ["Zn", 3.22, 1.83, 1.01]], "+4, not settled": [["O", 1.82, -0.14, -0.33], ["O", -1.83, -0.14, -0.3], ["O", 0.0, 1.82, -0.56], ["O", 0.0, -1.02, 1.63], ["Zn", -0.01, -1.66, -1.83], ["Mg", -1.85, 1.65, -1.34], ["Mg", 1.85, 1.66, -1.35], ["Mg", -1.82, -0.25, 2.19], ["Mg", 1.8, -0.25, 2.22], ["Zn", 0.0, 2.55, 1.64], ["O", -1.65, 1.67, 2.13], ["O", 1.64, 1.67, 2.13], ["O", -0.01, -3.18, -0.69], ["Zn", 0.0, -3.18, 1.29], ["Zn", 3.31, -1.23, -1.19], ["Zn", -3.33, -1.22, -1.19]], "+3, not settled": [["O", 1.84, -0.14, -0.3], ["O", -1.85, -0.14, -0.29], ["O", -0.01, -1.25, 1.59], ["O", -0.01, 1.96, -0.69], ["Zn", -0.01, -1.76, -1.77], ["Mg", 1.76, -0.4, 2.13], ["Mg", -1.79, -0.4, 2.11], ["Mg", 1.82, 1.59, -1.41], ["Mg", -1.84, 1.58, -1.41], ["Zn", 0.0, 2.41, 1.52], ["O", 1.64, 1.53, 2.11], ["O", -1.65, 1.54, 2.1], ["O", -0.01, -3.38, -0.75], ["Zn", -0.02, -3.27, 1.25], ["Zn", 3.26, -1.33, -1.2], ["Zn", -3.26, -1.34, -1.2]], "+2, not settled": [["O", 1.75, 0.2, 1.1], ["O", -1.76, 0.19, 1.1], ["O", 0.0, 1.25, -1.66], ["O", 0.0, -2.05, 1.06], ["O", -1.53, -1.19, -1.28], ["O", 1.53, -1.19, -1.28], ["Zn", 0.0, 2.18, 0.9], ["Mg", 1.9, -1.7, 0.64], ["Mg", -1.91, -1.71, 0.64], ["Mg", 1.74, 0.55, -2.25], ["Mg", -1.74, 0.55, -2.25], ["Zn", 0.0, -2.27, -2.08], ["Mg", -1.64, 0.5, 3.07], ["Mg", 1.64, 0.5, 3.07], ["Zn", -3.25, 1.42, 0.54], ["Zn", 3.25, 1.42, 0.54]], "+1, not settled": [["O", -0.03, 1.72, 0.49], ["O", -1.39, -1.59, -0.25], ["O", 1.42, -1.58, -0.26], ["Zn", 1.92, 0.62, -1.38], ["Zn", -1.91, 0.61, -1.41], ["Mg", 0.01, 1.43, 2.49], ["Zn", 1.63, -1.51, 1.82], ["Zn", -1.6, -1.53, 1.84], ["Mg", 0.02, -2.72, -1.02], ["O", -1.66, 0.34, 2.39], ["O", 1.68, 0.36, 2.37], ["Mg", 0.01, 3.17, -0.87], ["O", 0.02, -2.53, 2.32], ["O", -3.33, 1.33, -0.33], ["O", 3.36, 1.33, -0.33], ["O", 1.75, 0.39, -3.3]]}}}, "notes": {"on all the methods": ["Charges from +6 to 0 were calculated, in a supercell of 64 atoms whose images lie 10.0 Å apart. There, at one mean-value k-point, away from Γ, VASP relaxed 49 defect structures with PBEsol, and then, with r²SCAN, the best at each charge that the defect held. A relaxation stops, often at its first step in the second functional, once it is predicted to gain under 4 meV more in the first or 8 meV in the second (16 after its first step), and that gain is counted. One that runs out of steps may have up to 50 meV left. The size correction (after Kumagai and Oba) uses a static permittivity of 6.5 to 7.7 by axis.", "Only its likeliest places were calculated, so a lower one may have been missed.", "A guest that takes a host atom's site, and leaves that atom between the others, can count as this defect too, but the search often misses such forms. The values aren't compared with those of the two as separate defects, which may cost less.", "Only the nearest neighbours are listed, so longer bonds may be left out.", "Every value leaves out spin–orbit coupling, which in r²SCAN hardly changes the host's gap. It is strong in the 5d shell of W, so any level or spin that involves that shell is less sure.", "The host was relaxed with its symmetry kept. On a coarser k-mesh that both codes took, VASP's gap with the supercell's PAW files differs from our DFT code's in HSE06 by −0.040 eV (−1.0%), and in DD-RSH-CAM by −0.059 eV (−1.0%). The conduction-band bottom is set by our DFT code's gap, so depths below it from VASP's cells would change by as much against VASP's own.", "DD-RSH-CAM's share of exact exchange comes from the electronic permittivity in r²SCAN, and wasn't made self-consistent. Fitted to the screening in the random-phase approximation on r²SCAN's bands, its inverse range is 1.39 Å⁻¹.", "The search can miss a lower structure. In the quickest 59 settled defects of a random sample, twelve further random starting structures at each charge that they held lowered the least energy at some Fermi level by over 0.1 eV in 8, in r²SCAN's first supercell, and by up to 1.3 eV (26% of that gap). This record's search had no such random structures.", "To scale any error here, 0.1 eV is 2.6% of this crystal's gap in HSE06. The tests and other runs of ours that the methods' notes cite mostly used earlier builds of the programs."], "on r²SCAN": ["The band edges are HSE06's, by our DFT code, 3.9 eV apart, with the top placed by VASP. Aligned by the mean electrostatic potential, HSE06's valence-band top lies 0.92 eV below r²SCAN's, and its conduction-band bottom 0.29 eV above r²SCAN's, whose gap is 2.66 eV with the supercell's settings. Unless it is said below, a deep level stays put while those edges move, so its depth changes by that edge's shift.", "The defect's levels aren't settled, since at a charge of +6 a rearrangement reached the far half of the cell. Started from the same rearrangement, the perfect supercell gains nothing that matters in PBEsol, so the rearrangement is the defect's own, and reaches too far for this cell.", "The study goes on without counting those runs of the defect, so none of the numbers below is settled. It isn't known whether the defect can turn negative.", "At a charge of +4, it has 4 O at 1.86 to 1.92 Å, and 2 Mg atoms have moved 0.8 Å away from it. At a charge of +3, with one unpaired electron and 81% of the atoms' spin on one W, it has 4 O at 1.87 to 2.07 Å, and 2 Mg atoms have moved 0.8 Å away from it. At a charge of +5, with one unpaired electron and 81% of the atoms' spin on one W, it has 6 O at 1.90 to 2.10 Å, and 2 Mg atoms have moved 1.0 Å away from it. At a charge of +2, with two unpaired electrons and 87% of the atoms' spin on one W, it has 6 O at 2.08 to 2.32 Å and 1 Zn at 2.36 Å, and one Zn atom has moved 0.8 Å away from it. At a charge of +6, it has 6 O at 1.90 to 2.00 Å, and 2 Mg atoms have moved 1.0 Å away from it.", "Where the energy is below zero, the defect would form until it had moved the Fermi level. These energies put the crystal 51 meV per atom above its competing phases of other formulas, so it is taken as level with them, which narrows the chemical potentials' range or fixes them.", "At a charge of +4 the defect can capture an electron from the conduction-band bottom, which frees 2.07 eV. Its luminescence isn't settled, since its levels aren't, so these numbers are only for information. The atoms then move, by 3.7 amu^½ Å in mass-weighted distance, and give 0.86 eV to phonons, so the emission peaks at 1.22 eV. Of that relaxation, 0.25 eV is the correction for the cell's size, mostly for the ions' polarisation beyond it. The motion and its forces are only those within the cell. By the forces that set off that motion, the phonons' mean energy is 42 meV, and so the Huang–Rhys factor is 20. That makes the band 0.45 eV wide at half its height in the cold, and 0.55 eV at 300 K. The two states' parabolas cross 0.43 eV up, which is the classical barrier to capture without light. Any error in HSE06's gap passes into these energies.", "At a charge of +6 at least one starting structure didn't settle, or moved atoms too far out for this cell, and is left out. Where W has a partly filled d or f shell, its levels are less sure, since r²SCAN misplaces such a shell. That near the valence-band top, and at so high a charge, (+6/+5) may not lie in the gap at all, given the error of the correction for the cell's size. At a charge of +6 the correction for the cell's size is 11.3 eV. It takes the charge as a point, and hasn't been tested here at so high a charge, so what rests on that state is less sure than usual.", "These further numbers aren't settled. Another state at a charge of +6 isn't counted, since a rearrangement reached the far half of the cell. If it is counted, then by r²SCAN's own states, at +6, +5, +4, +3, +2, +1 and 0, (+6/+4) lies 1.02 eV above the valence-band top, and (+1/0) lies 0.02 eV inside the conduction band.", "The chemical potentials rest on energies at 0 K in r²SCAN, by our DFT code, of the elements, the host and any competing phases, each relaxed within its symmetry and searched for lower magnetic states in small cells. Those phases were picked from lists of known and predicted crystals by earlier calculations and learned potentials' estimates, so one may have been missed. Unmeasured cells that seem to be only the host with a little of the guest weren't counted."], "on HSE06": ["The defect's levels aren't settled, since at a charge of +6 a rearrangement reached the far half of the cell. Started from the same rearrangement, the perfect supercell gains nothing that matters in PBEsol, so the rearrangement is the defect's own, and reaches too far for this cell. The study goes on without counting those runs of the defect, so none of the numbers below is settled.", "Our DFT code then relaxed the perfect cell and eleven of the defect's structures in HSE06, on the same lattice. The perfect cell's atoms moved by up to 0.01 Å, which gained 0.01 eV, and the defect's structures were given the same moves beforehand. The valence-band top and the gap of 3.87 eV are HSE06's by our DFT code for the crystal's own cell, whose atoms were relaxed likewise, but on a k-mesh and with its symmetry kept. That hardly changed the gap.", "At each structure's end our DFT code searched for a lower electronic state, with the net spin free. The atoms were held in that search, so it can miss a state that is lower only once they have moved. For the states that count it found none more than 0.03 eV lower.", "It isn't known whether the defect can turn negative.", "At a charge of +4, it has 4 O at 1.84 to 1.88 Å, and 2 Mg atoms have moved 0.8 Å away from it. At a charge of +5, with one unpaired electron and 72% of the atoms' spin on one W, it has 6 O at 1.88 to 2.08 Å, and 2 Mg atoms have moved 1.0 Å away from it. At a charge of +3, with one unpaired electron and 72% of the atoms' spin on one W, it has 4 O at 1.85 to 2.05 Å, and 2 Mg atoms have moved 0.8 Å away from it. At a charge of +6, it has 6 O at 1.88 to 1.99 Å, and 2 Mg atoms have moved 1.0 Å away from it. At a charge of +2, with two unpaired electrons and 77% of the atoms' spin on one W, it has 6 O at 2.08 to 2.32 Å and 1 Zn at 2.38 Å, and one Zn atom has moved 0.8 Å away from it.", "The defect's own relaxation in HSE06 gained 0.07 eV at +6, 0.05 eV at +5, 0.07 eV at +4, 0.03 eV at +3, 0.02 eV at +2, 0.02 eV at +1 and 0.02 eV at 0.", "At a charge of +4 the defect can capture an electron from the conduction-band bottom, which frees 1.97 eV. Its luminescence isn't settled, since its levels aren't, so these numbers are only for information. The atoms then move, by 3.6 amu^½ Å in mass-weighted distance, and give 1.03 eV to phonons, so the emission peaks at 0.94 eV. Of that relaxation, 0.26 eV is the correction for the cell's size, mostly for the ions' polarisation beyond it. The motion and its forces are only those within the cell. By the forces that set off that motion, the phonons' mean energy is 48 meV, and so the Huang–Rhys factor is 22. That makes the band 0.52 eV wide at half its height in the cold, and 0.61 eV at 300 K. The two states' parabolas cross 0.21 eV up, which is the classical barrier to capture without light. Any error in HSE06's gap passes into these energies.", "At a charge of +6 at least one starting structure didn't settle, or moved atoms too far out for this cell, and is left out. Where W has a partly filled d or f shell, its levels are less sure, since its starting structures and spins come from semilocal functionals, and a hybrid too can misplace such a shell. That near the valence-band top, and at so high a charge, (+6/+5) may not lie in the gap at all, given the error of the correction for the cell's size. At a charge of +6 the correction for the cell's size is 10.0 eV. It takes the charge as a point, and hasn't been tested here at so high a charge, so what rests on that state is less sure than usual.", "These further numbers aren't settled. Another state at a charge of +6 isn't counted, since a rearrangement reached the far half of the cell before the hybrid's own relaxation. If it is counted, then by HSE06's own states, at +6, +5, +4, +3, +2, +1 and 0, (+6/+4) lies 0.94 eV above the valence-band top, and (+1/0) lies 0.12 eV inside the conduction band."], "on DD-RSH-CAM": ["The defect's levels aren't settled, since at a charge of +6 a rearrangement reached the far half of the cell. Started from the same rearrangement, the perfect supercell gains nothing that matters in PBEsol, so the rearrangement is the defect's own, and reaches too far for this cell. The study goes on without counting those runs of the defect, so none of the numbers below is settled.", "Our DFT code then relaxed the perfect cell and eleven of the defect's structures in DD-RSH-CAM, on the same lattice. The perfect cell's atoms moved by up to 0.01 Å, which gained 0.01 eV, and the defect's structures were given the same moves beforehand. The valence-band top and the gap of 5.73 eV are DD-RSH-CAM's by our DFT code for the crystal's own cell, whose atoms were relaxed likewise, but on a k-mesh and with its symmetry kept. That widened the gap by 0.01 eV. DD-RSH-CAM's share of exact exchange falls from 100% at short range to 30% at long range, which is the inverse of the crystal's electronic permittivity, and is half way between at 0.3 Å.", "At each structure's end our DFT code searched for a lower electronic state, with the net spin free. The atoms were held in that search, so it can miss a state that is lower only once they have moved. For the states that count it found none more than 0.03 eV lower.", "That puts (+6/+5) 3.81 eV, (+5/+4) 3.31 eV, (+4/+3) 2.07 eV, (+3/+2) 1.42 eV and (+2/+1) 1.09 eV below HSE06's conduction-band bottom.", "At a charge of +4, it has 4 O at 1.83 to 1.87 Å, and one Zn atom has moved 0.9 Å away from it. At a charge of +5, with one unpaired electron and 73% of the atoms' spin on one W, it has 6 O at 1.88 to 2.06 Å, and 2 Mg atoms have moved 1.0 Å away from it. At a charge of +3, with one unpaired electron and 73% of the atoms' spin on one W, it has 4 O at 1.84 to 2.03 Å, and 2 Mg atoms have moved 0.8 Å away from it. At a charge of +6, it has 6 O at 1.87 to 1.97 Å, and 2 Mg atoms have moved 1.0 Å away from it.", "The defect's own relaxation in DD-RSH-CAM gained 0.21 eV at +6, 0.15 eV at +5, 0.17 eV at +4, 0.09 eV at +3, 0.08 eV at +2, 0.05 eV at +1 and 0.07 eV at 0.", "Its luminescence isn't settled, since its levels aren't, so these numbers are only for information. The atoms then move, by 3.5 amu^½ Å in mass-weighted distance, and give 1.52 eV to phonons, so the emission peaks at 1.66 eV. Of that relaxation, 0.56 eV is the correction for the cell's size, mostly for the ions' polarisation beyond it. The motion and its forces are only those within the cell. By the forces that set off that motion, the phonons' mean energy is 66 meV, and so the Huang–Rhys factor is 23. That makes the band 0.74 eV wide at half its height in the cold, and 0.81 eV at 300 K. The two states' parabolas cross 0.46 eV up, which is the classical barrier to capture without light. Any error in DD-RSH-CAM's gap passes into these energies.", "At a charge of +6 at least one starting structure didn't settle, or moved atoms too far out for this cell, and is left out. Where W has a partly filled d or f shell, its levels are less sure, since its starting structures and spins come from semilocal functionals, and a hybrid too can misplace such a shell. No run was made at a negative charge, since the search stops where PBEsol shows no level of the defect's own for more electrons, so such a state isn't ruled out. At a charge of +6 the correction for the cell's size is 10.2 eV. It takes the charge as a point, and hasn't been tested here at so high a charge, so what rests on that state is less sure than usual.", "These further numbers aren't settled. Another state at a charge of +6 isn't counted, since a rearrangement reached the far half of the cell before the hybrid's own relaxation. If it is counted, then by DD-RSH-CAM's own states, at +6, +5, +4, +3, +2, +1 and 0, (+6/+5) lies 1.66 eV above the valence-band top."]}, "run_times": ["HSE06 single point, with a search for lower states, in our DFT code, 2 runs (64 to 65 atoms): 159 to 438 s each on 8 vCPUs (AMD EPYC).", "HSE06 relaxation, with a search for lower states, in our DFT code, 12 runs (64 to 65 atoms): 133 to 2,418 s each on 8 vCPUs (AMD EPYC, Intel Xeon).", "HSE06 band edges of the host in our DFT code (8 atoms): 12 s on 16 vCPUs (AMD EPYC).", "HSE06 relaxation of the host's own cell in our DFT code (8 atoms): 16 s on 8 vCPUs (AMD EPYC).", "HSE06 band edges of the host in our DFT code (8 atoms): 24 s on 8 vCPUs (AMD EPYC).", "DD-RSH-CAM single point, with a search for lower states, in our DFT code, 2 runs (64 to 65 atoms): 142 to 240 s each on 8 vCPUs (AMD EPYC).", "DD-RSH-CAM relaxation, with a search for lower states, in our DFT code, 12 runs (64 to 65 atoms): 191 to 3,628 s each on 8 vCPUs (AMD EPYC, Intel Xeon).", "DD-RSH-CAM band edges of the host in our DFT code (8 atoms): 14 s on 16 vCPUs (AMD EPYC).", "DD-RSH-CAM relaxation of the host's own cell in our DFT code (8 atoms): 81 s on 8 vCPUs (Intel Xeon).", "DD-RSH-CAM band edges of the host in our DFT code (8 atoms): 54 s on 8 vCPUs (Intel Xeon)."]}